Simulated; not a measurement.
{"formula": "Pb15TiO17", "space_group": "Pmm2", "property": "electronic permittivity and Born charges", "method": {"name": "HSE06 perturbation theory, with the ions held, on the structure from r²SCAN+rVV10", "program": "dft", "known_error": "In our tests of HSE06 on 19 crystals without moments, the electronic permittivity was typically 2% from the measured one, and at worst 35% too low."}, "notes": ["Those differ slightly, which adds to the error of any difference between the runs, and can by itself fail a check.", "The indices and the reflectance, at normal incidence, hold well below the gap and above the vibrations, and the polarisability is by Clausius and Mossotti's relation. A single permittivity is a mean over directions, and the single index and the reflectance follow from the mean electronic permittivity. The principal indices are listed lowest first, and the birefringence is their spread.", "Tensors have x along a and y in the plane of a and b, and a Born tensor is that of the atom at its site's listed position, with a row for each direction of the field. An element's sites are numbered in the structure's order.", "The structure's stability wasn't tested in HSE06.", "The values leave out spin–orbit coupling.", "The remaining notes are on the crystal's structure and ground state.", "The gap in r²SCAN+rVV10 is typically 20 to 30% too narrow, by our tests."], "caution": "Some of these results are doubtful; see the notes after them.", "structure": {"cell": {"a": 3.824, "b": 32.884, "c": 4.895}, "sites": [["Pb", "1a", 0, 0, 0], ["Pb", "2g", 0, 0.1264, 0], ["Pb", "2g", 0, 0.2527, 1], ["Pb", "2g", 0, 0.3792, 0.9961], ["Pb", "2h", 0.5, 0.0632, 0.5201], ["Pb", "2h", 0.5, 0.1896, 0.5202], ["Pb", "2h", 0.5, 0.3159, 0.52], ["Pb", "2h", 0.5, 0.4425, 0.4988], ["Ti", "1b", 0, 0.5, 0.9132], ["O", "1b", 0, 0.5, 0.2666], ["O", "1c", 0.5, 0, 0.7419], ["O", "1d", 0.5, 0.5, 0.7923], ["O", "2g", 0, 0.0632, 0.7782], ["O", "2g", 0, 0.1895, 0.7782], ["O", "2g", 0, 0.3159, 0.7779], ["O", "2g", 0, 0.444, 0.7815], ["O", "2h", 0.5, 0.1264, 0.742], ["O", "2h", 0.5, 0.2528, 0.742], ["O", "2h", 0.5, 0.379, 0.74]], "relaxed_in": "r²SCAN+rVV10", "starting_structure": "a calculated one from the Materials Project"}, "values": {"electronic_permittivity": 5.8, "refractive_index": 2.41, "principal_refractive_indices": [2.336, 2.439, 2.448], "birefringence": 0.112, "reflectance_below_the_gap": 0.171, "electronic_polarisability_Å3_per_formula_unit": 90.4, "electronic_permittivity_tensor": [[5.95, 0, 0], [0, 5.99, 0], [0, 0, 5.45]], "born_charges_e": [{"site": "Pb1", "mean": 2.95, "tensor": [[3.19, 0, 0], [0, 3.22, 0], [0, 0, 2.45]]}, {"site": "Pb2", "mean": 2.95, "tensor": [[3.19, 0, 0], [0, 3.22, 0], [0, 0, 2.45]]}, {"site": "Pb3", "mean": 2.96, "tensor": [[3.2, 0, 0], [0, 3.23, 0], [0, 0, 2.45]]}, {"site": "Pb4", "mean": 3.04, "tensor": [[3.3, 0, 0], [0, 3.41, 0.11], [0, -0.04, 2.41]]}, {"site": "Pb5", "mean": 2.95, "tensor": [[3.19, 0, 0], [0, 3.22, 0], [0, 0, 2.45]]}, {"site": "Pb6", "mean": 2.95, "tensor": [[3.19, 0, 0], [0, 3.22, 0], [0, 0, 2.44]]}, {"site": "Pb7", "mean": 2.93, "tensor": [[3.16, 0, 0], [0, 3.2, 0.01], [0, 0.02, 2.44]]}, {"site": "Pb8", "mean": 3.3, "tensor": [[3.33, 0, 0], [0, 3.66, -0.1], [0, -0.6, 2.92]]}, {"site": "Ti", "mean": 4.89, "tensor": [[4.64, 0, 0], [0, 5.3, 0], [0, 0, 4.72]]}, {"site": "O1", "mean": -2.55, "tensor": [[-1.73, 0, 0], [0, -1.81, 0], [0, 0, -4.1]]}, {"site": "O2", "mean": -2.95, "tensor": [[-3.19, 0, 0], [0, -3.22, 0], [0, 0, -2.45]]}, {"site": "O3", "mean": -2.97, "tensor": [[-3.87, 0, 0], [0, -3.11, 0], [0, 0, -1.92]]}, {"site": "O4", "mean": -2.95, "tensor": [[-3.19, 0, 0], [0, -3.22, 0], [0, 0, -2.45]]}, {"site": "O5", "mean": -2.95, "tensor": [[-3.19, 0, 0], [0, -3.22, 0], [0, 0, -2.45]]}, {"site": "O6", "mean": -2.95, "tensor": [[-3.18, 0, 0], [0, -3.26, -0.03], [0, 0.02, -2.43]]}, {"site": "O7", "mean": -3.06, "tensor": [[-2.9, 0, 0], [0, -4.07, -0.23], [0, -0.04, -2.21]]}, {"site": "O8", "mean": -2.95, "tensor": [[-3.19, 0, 0], [0, -3.22, 0], [0, 0, -2.45]]}, {"site": "O9", "mean": -2.95, "tensor": [[-3.19, 0, 0], [0, -3.22, 0], [0, 0, -2.45]]}, {"site": "O10", "mean": -2.95, "tensor": [[-3.23, 0, 0], [0, -3.13, -0.11], [0, 0.02, -2.49]]}]}, "ground_state": {"method": "r²SCAN+rVV10", "program": "dft", "energy_above_hull_meV_per_atom": 5, "magnetic_order": "none"}, "notes_on_the_results": {"notes": ["The field's k-mesh was a little too coarse. So HSE06's response is corrected by two thirds of the change that r²SCAN shows from that mesh to a converged one, since HSE06's electronic permittivity changed by about that share in our tests. Uncorrected, the mean electronic permittivity is 5.77.", "Light that passes straight through the layers has indices of 2.439 and 2.448, which differ by 0.009."]}, "run_times": {"this_property": ["HSE06 single point (33 atoms, 18 k-points): 72 s on 16 vCPUs (AMD EPYC).", "HSE06 DFPT permittivity and Born charges with their ground state (33 atoms, 18 k-points): 37 min on 32 vCPUs (AMD EPYC).", "r²SCAN DFPT permittivity and Born charges with their ground state (33 atoms, 18 k-points): 44 min on 4 vCPUs (Intel Xeon Platinum 8259CL).", "r²SCAN DFPT permittivity and Born charges with their ground state (33 atoms, 36 k-points, further k-points of its own for the field's response): 2.2 min on 16 vCPUs (AMD EPYC).", "Together these used 24 vCPU-hours."]}}